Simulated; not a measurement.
{"formula": "OsB2", "space_group": "Pmmn", "property": "relaxed structure and ground state", "method": {"name": "rev-vdW-DF2", "program": "VASP 6.6.1", "in_general": "The crystal is relaxed with density functional theory in VASP, a plane-wave PAW code, using rev-vdW-DF2, a nonlocal van der Waals functional, with spin. DFT starts from a learned potential's guess (PET-MAD or PET-OMat) where that lies near the starting structure, and from the starting structure too where the guess goes far. A few collinear magnetic orders are tried wherever a moment survives, and the relaxation keeps the starting symmetry unless such an order lowers it. All this is at 0 K, for perfectly ordered crystals, without zero-point energy, spin–orbit coupling or a Hubbard U. VASP gives the energies, forces and stresses, and our own optimiser moves the atoms and the cell, with the stress corrected for the finite cutoff."}, "structure": {"origin_choice": 2, "cell": {"a": 2.878, "b": 4.691, "c": 4.087}, "sites": [["Os", "2a", 0.25, 0.25, 0.1546], ["B", "4e", 0.25, 0.0564, 0.6386]], "relaxed_in": "rev-vdW-DF2", "starting_structure": "a measured one from the Crystallography Open Database", "before_relaxation": {"space_group": "Pmmn", "origin_choice": 2, "cell": {"a": 2.872, "b": 4.684, "c": 4.076}, "sites": [["Os", "2a", 0.25, 0.25, 0.1535], ["B", "4e", 0.25, 0.058, 0.632]]}}, "values": {"volume_Å3_per_atom": 9.2, "density_g_per_cm3": 12.75, "formation_energy_eV_per_atom": -0.198, "band_gap_eV": 0.0, "magnetic_order": "none"}, "measured": ["Measured at an unlisted temperature: a = 2.872 Å, b = 4.684 Å and c = 4.076 Å (Acta Chemica Scandinavica, 1963; COD 1510804). The relaxed volume is 0.6% larger. In the measured cell, the relaxed fractional coordinates put every atom within 0.03 Å of its measured place."], "notes_on_the_results": {"notes": ["Relaxed OsB₂: space group Pmmn, 6 atoms in the primitive cell, 9.20 Å³ per atom, 12.75 g/cm³", "Neighbours: Os has 8 B (2 at 2.18, 4 at 2.20 and 2 at 2.30 Å) and 6 Os (2 at 2.88 and 4 at 3.03 Å). B has 3 B (1 at 1.82 and 2 at 1.91 Å) and 4 Os (1 at 2.18, 2 at 2.20 and 1 at 2.30 Å).", "Formation energy: −0.198 eV per atom, from hcp Os (space group P6_3/mmc) and α-rhombohedral B (space group R-3m).", "Magnetism: no moments. No lower state came from starting with parallel spins.", "Band gap (rev-vdW-DF2): none, so it is a metal. The density of states at the Fermi level, averaged over about 0.1 eV, is 0.20 per eV per atom."]}, "run_times": {"this_calculation": ["VASP, rev-vdW-DF2 single point, 4 runs (6 atoms): from 19 s (90 k-points, spin-polarised, light settings) to 53 s (400 k-points, light settings) on 16 vCPUs, summing to 2.5 min.", "The learned potential PET-OMat, finite-difference Hessian to precondition DFT's relaxation, 2 runs (6 atoms): 9 to 10 s each on 4 vCPUs (AMD EPYC).", "VASP, rev-vdW-DF2 relaxation, 2 runs (6 atoms): 74 s (350 k-points, 4 steps) and 84 s (840 k-points, 3 steps) on 16 vCPUs (Intel Xeon).", "VASP, rev-vdW-DF2 single point with band energies (6 atoms, 756 k-points, bands at 345 k-points): 54 s on 16 vCPUs (AMD EPYC).", "Together these used 98 vCPU-minutes."]}}